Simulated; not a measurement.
{"formula": "Cs2MoBr4Cl2", "space_group": "C2/m", "property": "a calculation that gave no result", "of": {"calculation": "magnetocrystalline anisotropy", "settings": {"functional": "r2SCAN", "self-consistent": false}}, "method": {"name": "magnetocrystalline anisotropy, for the crystal as relaxed in r²SCAN+U+rVV10 (U = 2.7 eV on Mo)", "program": "dft"}, "notes": ["The remaining notes are on the crystal's structure and ground state.", "r²SCAN+U+rVV10 can choose the wrong magnetic order, or give one to a crystal that really has none."], "caution": "The crystal's structure or ground state is in some doubt; see the notes after the results.", "structure": {"cell": {"a": 12.675, "b": 7.463, "c": 6.116, "beta": 89.28}, "sites": [["Cs", "4i", 0.3335, 0, 0.2588], ["Mo", "2a", 0, 0, 0], ["Br", "8j", 0.0846, 0.2447, 0.2359], ["Cl", "4i", 0.1532, 0, 0.7709]], "relaxed_in": "r²SCAN+U+rVV10 (U = 2.7 eV on Mo)", "starting_structure": "a calculated one from the Alexandria database"}, "ground_state": {"method": "r²SCAN+U+rVV10", "program": "dft", "energy_above_hull_meV_per_atom": 25, "magnetic_order": "antiferromagnetic"}, "notes_on_the_results": {"notes": ["The anisotropy is not settled, since second variation couldn't be solved, and self-consistent runs alone aren't made for an order of so low a symmetry. The finest k-mesh has 30 points, with a smearing of 0.05 eV.", "The remaining notes are on the crystal's structure and ground state.", "The gap in r²SCAN+U+rVV10 may be too narrow, but a U on Mo or W can also open a gap in a crystal that is really a metal."]}, "run_times": {"this_calculation": ["r²SCAN single point with force-theorem magnetic anisotropy, stopped by an error (18 atoms, 30 k-points, spin-polarised): 2.5 min on 16 vCPUs (Intel Xeon).", "r²SCAN single point (18 atoms, 30 k-points, spin-polarised): 24 s on 16 vCPUs (Intel Xeon).", "pymatgen, Ewald sums of magnetic dipoles: 1 s on 4 vCPUs (AMD EPYC).", "Together these used 46 vCPU-minutes."]}}